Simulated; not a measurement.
{"formula": "Zn2Ga2O5", "space_group": "R3m", "property": "spin–orbit splittings at the band edges", "method": {"name": "r²SCAN with spin–orbit coupling", "program": "dft", "known_error": "In our tests on 11 semiconductors with no atom heavier than tellurium, r²SCAN's split-off energies were typically 5% under the measured ones (in Carrier and Wei, arXiv:cond-mat/0403409), while its gaps are usually too narrow, and its spin splittings have had only one test against measurement (Sakano et al., arXiv:1205.3005)."}, "notes": ["The bands, and so the gap, were made self-consistent with spin–orbit coupling, with no atom moved.", "The remaining notes are on the crystal's structure and ground state.", "The gap of an oxide of Zn, Cd, In or tetravalent Sn in r²SCAN is often half the real one."], "structure": {"cell": {"a": 3.176, "c": 33.636}, "sites": [["Zn", "3a", 0, 0, 0], ["Zn", "3a", 0, 0, 0.1598], ["Ga", "3a", 0, 0, 0.4133], ["Ga", "3a", 0, 0, 0.5798], ["O", "3a", 0, 0, 0.08], ["O", "3a", 0, 0, 0.2183], ["O", "3a", 0, 0, 0.3538], ["O", "3a", 0, 0, 0.4728], ["O", "3a", 0, 0, 0.9415]], "relaxed_in": "r²SCAN", "starting_structure": "a calculated one from the Alexandria database"}, "values": {"r²SCAN_gap_without_the_coupling_eV": 1.73, "r²SCAN_gap_with_the_coupling_eV": 1.71, "valence_top_at": "Γ", "conduction_bottom_at": "Γ", "valence_spin_splitting_meV": 0, "valence_spin_splitting_coefficient_α_eV_Å": "under 0.05", "conduction_spin_splitting_meV": 0, "conduction_spin_splitting_coefficient_α_eV_Å": "under 0.05"}, "ground_state": {"method": "r²SCAN", "program": "dft", "energy_above_hull_meV_per_atom": 89, "magnetic_order": "none"}, "notes_on_the_results": {"notes": ["Without the coupling, neither edge is a threefold level that lies clear of the other bands, so no split-off energy is given.", "Spins at the valence edge: the band's two branches lie within 1 meV of each other. Near Γ they have no splitting that is linear in k, or one with a coefficient under 0.05 eV Å.", "Spins at the conduction edge: the band's two branches lie within 1 meV of each other. Near Γ they have no splitting that is linear in k, or one with a coefficient under 0.05 eV Å."]}, "run_times": {"this_property": ["r²SCAN+SOC single point with band energies (9 atoms, 98 k-points, with a search for the band edges over many further k-points): 28 s on 16 vCPUs (AMD EPYC)."]}}